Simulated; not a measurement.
{"formula": "La5Ni5Zn2", "space_group": "C2/m", "property": "electric field gradients and quadrupole couplings", "method": {"name": "r²SCAN", "program": "our DFT code", "known_error": "In our tests on 74 crystals, 83 quadrupole couplings of various elements lay typically 10% from the measured ones, and within 25% four times in five, though small ones can be far off."}, "notes": ["The gradients are for atoms at rest. Vzz is the tensor's principal value of largest size. A coupling is the size of eQVzz/h, for the isotope's tabulated quadrupole moment Q (Stone, IAEA, INDC(NDS)-0833, 2021). A site's number counts its element's sites in the structure's order."], "caution": "Some of these results are doubtful; see the notes after them.", "values": {"sites": {"La1": {"Vzz_1e21_V_per_m2": -10.3, "asymmetry": 0.16, "Vzz_axis": "at 81° to its shortest bond (to Ni)", "isotope": "139La", "quadrupole_coupling_size_MHz": 51.5, "highest_NQR_line_MHz": 11.0}, "La2": {"Vzz_1e21_V_per_m2": -9.96, "asymmetry": 0.61, "Vzz_axis": "at 61° to its shortest bond (to Ni)", "isotope": "139La", "quadrupole_coupling_size_MHz": 49.6, "highest_NQR_line_MHz": 10.2}, "La3": {"Vzz_1e21_V_per_m2": -3.95, "asymmetry": 0.89, "Vzz_axis": "along c", "isotope": "139La", "quadrupole_coupling_size_MHz": 19.7, "highest_NQR_line_MHz": 3.85}, "Ni1": {"Vzz_1e21_V_per_m2": -11.8, "asymmetry": 0.09, "isotope": "61Ni", "quadrupole_coupling_size_MHz": 46.2, "highest_NQR_line_MHz": 23.1}, "Ni2": {"Vzz_1e21_V_per_m2": -7.84, "asymmetry": 0.48, "isotope": "61Ni", "quadrupole_coupling_size_MHz": 30.7, "highest_NQR_line_MHz": 15.9}, "Ni3": {"Vzz_1e21_V_per_m2": -9.44, "asymmetry": 0.0, "isotope": "61Ni", "quadrupole_coupling_size_MHz": 37.0, "highest_NQR_line_MHz": 18.5}, "Zn": {"Vzz_1e21_V_per_m2": 8.18, "asymmetry": 0.74, "isotope": "67Zn", "quadrupole_coupling_size_MHz": 24.1, "highest_NQR_line_MHz": 6.66}}}, "structure": {"cell": {"a": 14.381, "b": 3.857, "c": 11.461, "beta": 124.78}, "sites": [["La", "2a", 0, 0, 0], ["La", "4i", 0.1009, 0, 0.4308], ["La", "4i", 0.1816, 0, 0.8259], ["Ni", "2d", 0, 0.5, 0.5], ["Ni", "4i", 0.2887, 0, 0.3367], ["Ni", "4i", 0.4429, 0, 0.13], ["Zn", "4i", 0.3458, 0, 0.7374]], "relaxed_in": "r²SCAN", "starting_structure": "a calculated one from the Alexandria database"}, "ground_state": {"method": "r²SCAN", "program": "our DFT code", "energy_above_hull_meV_per_atom": 51, "magnetic_order": "none"}, "notes_on_the_results": {"notes": ["The gradient at Ni1, Ni2 and Ni3 is less sure than the known error says. In our repeats of gradients over 0.3 × 10²¹ V/m² that passed our other checks, our DFT code's and VASP's sizes differed by over a quarter at 17 of 48 sites of Ni and 12 of 44 of Ir, against 4% of all others.", "At Ni1, Ni2, Ni3 and Zn, a coarser mesh of k-points may change the gradient by up to a quarter, or by 0.04 × 10²¹ V/m² where it is small.", "Where the asymmetry is near 1, Vzz's sign and axis say little."]}, "run_times": {"this_property": ["Our DFT code, r²SCAN single point with electric field gradients, 2 runs (12 atoms): 25 s (400 k-points) and 35 s (756 k-points) on 16 vCPUs (AMD EPYC)."]}}